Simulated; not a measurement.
{"formula": "C6H15BrN2O4", "space_group": "P2_1", "property": "orbital make-up of the electronic states", "method": {"name": "r²SCAN+rVV10, with Löwdin's projections of the states", "program": "our DFT code", "known_error": "In our tests on 61 crystals, our DFT code and VASP agreed within 0.05 eV on a centre and 1 point on a share nine times in ten, but another choice of orbitals often changes a share by 10 to 60% of itself, and typically moves a centre by 0.1 eV, or by 0.3 for an early metal's d and 0.7 for a metal's p."}, "notes": ["Our DFT code projects the states on free atoms' orbitals, made orthogonal by Löwdin's method, and our own script averages over energy, so counts and shares are approximate.", "A shell's centre is the mean energy of the middle 80% of its filled states, over all its element's atoms, and its marks are the means around their 10% and 90% points. Its count includes its share of the bonds, so a formally empty shell has one too.", "What a shell has below the lowest energy that is counted, as in the 2s bands of N, O and F, is left out, so its count can be short.", "Energies are from the valence-band top, and states are counted down to −12 eV. A shell may have gaps between its marks, so its centre is a mean and needn't be a level. Weight in a distant band can pull a mark far out, and the centre too.", "The shares of the highest filled and the lowest empty state are means over any states that are degenerate with them. Those within 0.3 eV can differ, since a flatter band nearby can outweigh that state.", "The rest of the states lies in shells that aren't named, such as most elements' outer s, or in no orbital, as between the atoms.", "These states are calculated without spin–orbit coupling, which would split Br 4p.", "The remaining notes are on the crystal's structure and ground state.", "In a crystal of molecules, the gap in r²SCAN+rVV10 was typically 35 to 45% narrower than by G₀W₀ in our tests."], "values": {"filled_shells": {"C 2p": {"electrons_per_atom": 2.6, "centre_eV": -4.64, "lower_mark_eV": -8.8, "upper_mark_eV": -2.4}, "H 1s": {"electrons_per_atom": 0.6, "centre_eV": -5.56, "lower_mark_eV": -9.9, "upper_mark_eV": -2.7}, "O 2p": {"electrons_per_atom": 4.7, "centre_eV": -2.85, "lower_mark_eV": -7.1, "upper_mark_eV": -0.3}, "N 2p": {"electrons_per_atom": 3.9, "centre_eV": -7.29, "lower_mark_eV": -8.9, "upper_mark_eV": -3.9}, "Br 4p": {"electrons_per_atom": 5.6, "centre_eV": -0.54, "lower_mark_eV": -1.1, "upper_mark_eV": -0.2}}, "shares_within_0.3_eV_of_the_valence_band_top_percent": {"O 2p": 61, "Br 4p": 22, "C 2p": 11, "H 1s": 2, "N 2p": 2, "the rest": 2}, "shares_within_0.3_eV_of_the_conduction_band_bottom_percent": {"C 2p": 48, "O 2p": 31, "H 1s": 9, "the rest": 10}, "shares_of_the_highest_filled_state_percent": {"O 2p": 72, "C 2p": 16, "Br 4p": 5, "H 1s": 3, "N 2p": 2, "the rest": 2}, "shares_of_the_lowest_empty_state_percent": {"C 2p": 28, "H 1s": 27, "O 2p": 19, "the rest": 25}}, "structure": {"cell": {"a": 9.123, "b": 5.158, "c": 11.088, "beta": 91.1}, "sites": [["C", "2a", 0.1182, 0.0384, 0.3869], ["C", "2a", 0.1166, 0.0037, 0.8859], ["C", "2a", 0.2761, 0.9729, 0.3601], ["C", "2a", 0.2692, 0, 0.9432], ["C", "2a", 0.2974, 0.7023, 0.3086], ["C", "2a", 0.2959, 0.2356, 0.0233], ["H", "2a", 0.0519, 0.0183, 0.305], ["H", "2a", 0.0357, 1.0065, 0.9568], ["H", "2a", 0.0745, 0.9094, 0.4556], ["H", "2a", 0.1005, 0.1751, 0.8293], ["H", "2a", 0.1104, 0.2383, 0.4187], ["H", "2a", 0.0978, 0.8312, 0.8308], ["H", "2a", 0.2208, 0.4651, 0.1764], ["H", "2a", 0.285, 0.826, 0.998], ["H", "2a", 0.3177, 0.1094, 0.2938], ["H", "2a", 0.351, 0.8527, 0.5307], ["H", "2a", 0.3485, 0.174, 0.5138], ["H", "2a", 0.3804, 0.1596, 0.7982], ["H", "2a", 0.3708, 0.8362, 0.7941], ["H", "2a", 0.4794, 0.9984, 0.4478], ["H", "2a", 0.4864, -0.0175, 0.894], ["O", "2a", 0.2062, 0.6542, 0.2212], ["O", "2a", 0.2176, 0.2422, 0.1164], ["O", "2a", 0.3943, 0.5564, 0.3475], ["O", "2a", 0.3883, 0.401, 0.9933], ["N", "2a", 0.37, 0.0016, 0.4702], ["N", "2a", 0.3845, -0.0056, 0.85], ["Br", "2a", 0.2962, 0.5065, 0.6546]], "relaxed_in": "r²SCAN+rVV10", "starting_structure": "a measured one from the Crystallography Open Database"}, "ground_state": {"method": "r²SCAN+rVV10", "program": "our DFT code", "energy_above_hull_meV_per_atom": 99, "magnetic_order": "none"}, "notes_on_the_results": {"notes": ["The remaining notes are on the crystal's structure and ground state.", "Its volume ends 5% smaller than in the measured structure from which it began. The calculation leaves out thermal and zero-point expansion."]}, "run_times": {"this_property": ["Our DFT code, r²SCAN+rVV10 single point with density of states (56 atoms, 45 k-points, 330-point k-mesh for the density of states): 2.2 min on 16 vCPUs (AMD EPYC)."]}}